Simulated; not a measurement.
{"formula": "FeCoAlGe", "space_group": "F-43m", "property": "altermagnetism and spin splitting", "method": {"name": "r²SCAN", "program": "dft", "known_error": "Its classing of a given order agreed with a second analysis for all 137 antiferromagnets in our tests, so it is as sure as the calculated order and structure."}, "notes": ["The remaining notes are on the crystal's structure and ground state.", "r²SCAN puts the magnetic metals Cr, Fe and Co too low in energy beside many of their compounds, so one that has been made can seem unstable, most of all where that element is among its competing phases.", "r²SCAN can give a metal moments that are too large, or that the real one lacks, and can choose the wrong order."], "caution": "The crystal's structure or ground state is in some doubt; see the notes after the results.", "values": {"is_altermagnet": false, "largest_spin_moment_within_a_sphere_μB": 1.24}, "structure": {"cell": {"a": 5.692}, "sites": [["Fe", "4a", 0, 0, 0], ["Co", "4b", 0.5, 0.5, 0.5], ["Al", "4c", 0.25, 0.25, 0.25], ["Ge", "4d", 0.75, 0.75, 0.75]], "relaxed_in": "r²SCAN", "starting_structure": "a calculated one from the Alexandria database"}, "ground_state": {"method": "r²SCAN", "program": "dft", "energy_above_hull_meV_per_atom": 160, "magnetic_order": "antiferromagnetic"}, "notes_on_the_results": {"notes": ["In the calculated order, spins are opposed in 2/3 of the Fe–Fe pairs at 4.02 Å and in none at 5.69 Å. The real crystal's pattern can be another.", "It isn't an altermagnet, since a translation takes one spin's atoms to the other's, which makes the two spins' bands the same at every k-point. None of the orders that were searched is one.", "The remaining notes are on the crystal's structure and ground state.", "In its magnetic order, a distortion strains the crystal by up to 1.8%, which is averaged out in the structure that is given."]}}